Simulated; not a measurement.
{"formula": "Ba5Mg4Au4", "space_group": "I4/m", "property": "optical response and colour of a metal", "method": {"name": "r²SCAN", "program": "dft", "known_error": "In our tests on 21 metals, its reflectance near 633 nm missed the measured one by 4 percentage points in the median, but by 19 to 28 in copper, TiN and AuAl₂, and in an earlier test by 38 in VN."}, "notes": ["The spectrum is that of independent particles, without local fields or spin–orbit coupling. The free electrons' damping isn't calculated, but taken as 0.1 eV. The transitions between bands are smeared by 0.1 eV, and their lifetimes, which would smooth peaks and dips, are left out.", "A reflectance is a flat surface's at normal incidence, and the colour is that of its mirror reflection in daylight. They and ε are means over polarisations. The film is free-standing and has that mean ε, and the sunlight is AM1.5G. The sphere is far smaller than the wavelength, and a value for a range is a mean over photon energy.", "r²SCAN puts the filled d bands of Au too high, so any transitions from them begin too low, in a true metal by some tenths of an eV.", "The lowest plasmon is taken as the first energy at which ε₁ rises through zero with an ε₂ under 2, or under 5 if that zero is sharp. The strongest peak of energy loss can lie far higher."], "structure": {"cell": {"a": 12.963, "c": 4.763}, "sites": [["Ba", "2a", 0, 0, 0], ["Ba", "8h", 0.2941, 0.3674, 0], ["Mg", "8h", 0.0997, 0.5674, 0], ["Au", "8h", 0.0507, 0.276, 0]], "relaxed_in": "r²SCAN", "starting_structure": "a calculated one from the Alexandria database"}, "values": {"unscreened_plasma_energy_of_free_electrons_eV": 2.91, "least_unscreened_plasma_energy_over_polarisations_eV": 2.55, "polarisation_of_plasmon_and_onset": "along c", "lowest_plasmon_eV": 7.87, "interband_onset_eV": null, "reflectance_percent": {"450 nm": 59, "550 nm": 60, "633 nm": 64, "650 nm": 65}, "permittivity_at_633_nm": {"ε1": -8.6, "ε2": 12}, "interband_ε2": {"0.5 eV": 63, "0.75 eV": 52, "1 eV": 35, "1.25 eV": 25, "1.5 eV": 22, "2 eV": 11, "3 eV": 5.6, "5 eV": 4.8}, "plasmonic_quality_−ε1/ε2_at_633_nm": 0.75, "colour_CIELAB": {"L*": 82, "a*": 1, "b*": 3, "C*": 3}, "sunlight_absorbed_by_an_opaque_piece_percent": 35, "daylight_through_a_10_nm_film_percent": 37, "width_of_hyperbolic_range_eV": 0.0, "absorption_of_a_small_sphere_in_water_um2_per_um3": {"400 to 700 nm": 31, "700 to 1350 nm": 5.4}, "mean_interband_ε2_from_800_to_2500_nm": 38}, "ground_state": {"method": "r²SCAN", "program": "dft", "energy_above_hull_meV_per_atom": 32, "magnetic_order": "none"}, "notes_on_the_results": {"notes": ["The free electrons' plasma energy is 2.91 eV (2.6 across c and 3.5 along c). The plasmon is given for light polarised along c, where the crystal conducts best. That polarisation's ε₁ first rises through zero at 4.11 eV, but with an ε₂ of 2.3 that is too damped to count as a plasmon. With such a loss a zero counts only if its width is under a fifth of its energy, and this one's width is 1.93 eV. The lowest zero that is sharp, or has little loss, is the plasmon at 7.87 eV. By axis, the lowest plasmons are: none under 8 eV (a zero at 4.13 eV is too damped) across c and 7.87 eV (a zero at 4.11 eV is too damped) along c.", "Up to 8 eV, the mean ε₂ of the transitions between bands has a local peak of 4.9 at 4.8 eV. For light polarised along c, the ε₂ of the transitions between bands is already over 1 at 0.3 eV, the lowest energy that is looked at, so no onset is given. A clear window, in which it stays under 1 just above the plasmon, is looked for only where the plasmon lies under 5 eV.", "At 633 nm, by axis, ε is −7.5 + 13i across c and −11 + 9.1i along c. Depending on the polarisation, it reflects 61% across c and 71% along c, a contrast of 10 points.", "Between 0.5 and 5 eV, a small sphere of it in water absorbs with its most prominent peak at 3.72 eV, where its cross-section for each volume is 145 μm² per μm³ and ε is −3.0 + 2.6i for the polarisation that absorbs most. The sphere's plasmon needs ε₁ near −3.5 and a small ε₂.", "From 7.87 eV to 8 eV, the highest that is looked at, ε₁ is negative for one polarisation and positive for another, and that is the widest of several such stretches. But to count as hyperbolic it has to be larger in size than ε₂ in both, and no such range is 0.05 eV wide. Within that stretch it comes nearest at 7.95 eV, where ε is −0.09 + 1.0i across c and 0.09 + 0.99i along c."]}, "run_times": {"this_property": ["r²SCAN single point with independent-particle optics (13 atoms, 160 k-points, 80-point k-mesh for the optics, 218 bands, k·p interpolation between the k-points): 2.2 min on 4 vCPUs (AMD EPYC)."]}}